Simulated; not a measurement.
{"formula": "Y3Cu2Zn7", "space_group": "R-3m", "property": "Bader charges", "method": {"name": "r²SCAN, with Bader's analysis of the density", "program": "our DFT code", "known_error": "In our tests on over 100 crystals, our DFT code's and VASP's mean charges of an element differed by 0.01 e in the median, and by about 0.3 e at most, in perchlorates, where our DFT code's match a calculation with all the electrons."}, "notes": ["Sites are numbered by element in the order of the structure's list, and are given only where an element's atoms differ by 0.05 e or more.", "A Bader charge is not an oxidation state: in a salt it's usually smaller, and in an alloy it also counts how the atoms share the space.", "Our own script averages the atoms' charges, and gives any maximum of the density on a bond between two like atoms of a non-metal or metalloid to those atoms.", "Electrons between the atoms, as in an electride, count as an atom's unless the density has a maximum there."], "values": {"mean_charges_e": {"Y": 1.55, "Cu": -0.44, "Zn": -0.54}, "charges_of_unlike_sites_e": {"Y1": 1.68, "Y2": 1.48, "Zn1": -0.79, "Zn2": -0.49}, "mean_basin_volumes_Å3": {"Y": 16.5, "Cu": 15.7, "Zn": 18.1}}, "structure": {"cell": {"a": 5.316, "c": 25.425}, "sites": [["Y", "3a", 0, 0, 0], ["Y", "6c", 0, 0, 0.1408], ["Cu", "6c", 0, 0, 0.3343], ["Zn", "3b", 0, 0, 0.5], ["Zn", "18h", 0.1647, 0.8353, 0.2539]], "relaxed_in": "r²SCAN", "starting_structure": "a calculated one from the Alexandria database"}, "ground_state": {"method": "r²SCAN", "program": "our DFT code", "energy_above_hull_meV_per_atom": 53, "magnetic_order": "none"}, "run_times": {"this_property": ["Our DFT code, r²SCAN single point with Bader charges (12 atoms, 500 k-points): 28 s on 4 vCPUs (AMD EPYC)."]}}